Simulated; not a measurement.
{"formula": "LaInO3", "space_group": "R-3c", "property": "band gap", "method": {"name": "HSE06, without phonons or spin–orbit coupling, but for the values that name the coupling", "program": "dft"}, "values": {"band_gap_eV": 4.45, "gap_type": "direct", "valence_top_at": "Γ", "conduction_bottom_at": "Γ", "least_direct_gap_eV": 4.45, "band_gap_with_spin_orbit_eV": 4.44}, "structure": {"cell": {"a": 5.891, "c": 14.05}, "sites": [["La", "6a", 0, 0, 0.25], ["In", "6b", 0, 0, 0], ["O", "18e", 0.3977, 0, 0.25]], "relaxed_in": "r²SCAN", "starting_structure": "a guess, made by putting other elements into a known structure and scaling its cell"}, "ground_state": {"method": "r²SCAN", "program": "dft", "energy_above_hull_meV_per_atom": 40, "band_gap_eV": 3.62, "magnetic_order": "none"}, "notes_on_the_results": {"notes": ["The gap with spin–orbit coupling is HSE06's, less the 0.01 eV that the coupling takes from the gap in r²SCAN on this structure.", "The remaining notes are on the crystal's structure and ground state.", "The crystal lies 40 meV per atom above another structure of this formula, a measured one (COD 2013696) in space group Pnma."], "on_the_method": {"known_error": "In our tests on crystals other than halides to which it gave 4 to 6 eV, HSE06 missed 14 measured band gaps by 0.4 eV on average, nearly always too narrow, and 28 edges of absorption by as much, either way."}}, "run_times": {"this_property": ["HSE06 single point with band energies (10 atoms, 50 k-points, bands at 2 k-points): 13 s on 16 vCPUs (AMD EPYC).", "r²SCAN+SOC single point with band energies (10 atoms, 4×4×4 k-mesh, with a search for the band edges over many further k-points): 9 s on 16 vCPUs (AMD EPYC).", "Together these used 5.9 vCPU-minutes.", "Of these, the runs added for a study of the band edges with spin–orbit coupling (methods run: r²SCAN+SOC) used 2.4 vCPU-minutes.", "A calculation may also rest on runs that weren't added for it."]}}